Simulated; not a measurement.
{"formula": "Ga4SnO8", "space_group": "C2/m", "property": "band gap under pressure", "method": {"name": "r²SCAN, from cells of slightly less and more volume with the shape and atoms relaxed, at 0 K", "program": "dft", "known_error": "In our tests of r²SCAN on nine mostly stiff crystals without moments, the gap's dE/d ln V was on average 1.0 eV from the measured one and its dE/dP 7 meV per GPa, though a soft crystal's error per GPa can be many times that."}, "notes": ["The slopes leave out spin–orbit coupling, which can change them.", "The remaining notes are on the crystal's structure and ground state.", "The gap in r²SCAN is typically 20 to 30% too narrow, by our tests."], "values": {"gap_slope_with_pressure_meV_per_GPa": 49.9, "gap_slope_with_log_volume_eV": -7.83, "least_direct_gap_slope_with_log_volume_eV": -7.88, "hydrostatic_bulk_modulus_GPa": 157}, "structure": {"cell": {"a": 12.133, "b": 3.093, "c": 9.591, "beta": 123.43}, "sites": [["Ga", "4i", 0.2395, 0, 0.6335], ["Ga", "4i", 0.4649, 0, 0.2932], ["Sn", "2a", 0, 0, 0], ["O", "4i", 0.1037, 0, 0.6827], ["O", "4i", 0.172, 0, 0.2278], ["O", "4i", 0.3543, 0, 0.54], ["O", "4i", 0.4372, 0, 0.0835]], "relaxed_in": "r²SCAN", "starting_structure": "a calculated one from the Open Quantum Materials Database"}, "ground_state": {"method": "r²SCAN", "program": "dft", "energy_above_hull_meV_per_atom": 10, "band_gap_eV": 2.9, "band_gap_with_spin_orbit_eV": 2.91, "magnetic_order": "none"}, "notes_on_the_results": {"notes": ["With 2% less and more volume (steps of 0.02 in ln V), and the shape and atoms relaxed, the pressure changes by +3.22 and −3.06 GPa, which is a bulk modulus of 157 GPa. Each 1% of volume changes a by 0.56%, b by 0.17% and c by 0.22%, and the angles too.", "The r²SCAN gap changes by +157 meV when squeezed and by −157 meV when stretched, so dE/d ln V is −7.83 eV and dE/dP is 49.9 meV per GPa.", "The least direct gap changes by +157 meV when squeezed and by −158 meV when stretched, so its dE/d ln V is −7.88 eV and its dE/dP is 50.2 meV per GPa."]}, "run_times": {"this_property": ["r²SCAN relaxation in a fixed cell, 7 runs (13 atoms, 240 k-points): from 12 s (2 steps) to 70 s (7 steps) on 16 vCPUs, summing to 3.8 min.", "r²SCAN single point with band energies, 3 runs (13 atoms, 81 k-points, bands at 65 k-points): 7 s each on 4 vCPUs (AMD EPYC), summing to 21 s.", "Together these used 62 vCPU-minutes."]}}